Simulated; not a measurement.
{"formula": "Pb2PtO4", "space_group": "Pbam", "property": "elastic stiffness", "method": {"name": "r²SCAN, from the stresses under strains of about 1% with the atoms relaxed, at 0 K", "program": "dft", "known_error": "In our tests of r²SCAN on semiconductors and insulators without moments, the bulk modulus was typically 6% from the measured one (167 crystals), and the shear modulus 4%, mostly too high (57)."}, "notes": ["The constants are the independent ones, in Voigt's notation, with x along a and y in the plane of a and b.", "The first three moduli are a polycrystal's, as Hill's means of Reuss's and Voigt's bounds, and they give the sound speeds and the Debye temperature. The hydrostatic bulk modulus is a single crystal's, in the limit of zero pressure. The minimum conductivity is Cahill's estimate of what vibrations alone would carry in the same solid fully disordered, at high temperature, and isn't the crystal's.", "An elastically stable crystal can still have unstable vibrations.", "The values leave out spin–orbit coupling."], "caution": "Some of these results are doubtful; see the notes after them.", "values": {"bulk_modulus_GPa": 51.8, "shear_modulus_GPa": 18.0, "young_modulus_GPa": 48.4, "poisson_ratio": 0.34, "elastically_stable": true, "elastic_constants_GPa": {"C11": 48.2, "C12": 65.6, "C13": 39.2, "C22": 107, "C23": 43.8, "C33": 161, "C44": 20.0, "C55": 21.8, "C66": 35.1}, "density_g_per_cm3": 9.67, "hydrostatic_bulk_modulus_GPa": 35.5, "bulk_modulus_bounds_GPa": [35.5, 68.2], "shear_modulus_bounds_GPa": [9.4, 26.6], "universal_anisotropy_index": 10, "bulk_over_shear_modulus": 2.88, "young_moduli_along_x_y_z_GPa": [7.0, 17.2, 124], "linear_compressibilities_along_x_y_z_per_TPa": [48.2, -20.2, -0.05], "longitudinal_sound_speed_km_per_s": 2.8, "transverse_sound_speed_km_per_s": 1.36, "mean_sound_speed_km_per_s": 1.53, "debye_temperature_K": 179, "minimum_lattice_thermal_conductivity_W_per_m_K": 0.47}, "structure": {"cell": {"a": 8.065, "b": 9.086, "c": 6.311}, "sites": [["Pb", "4g", 0.114, 0.3277, 0], ["Pb", "4h", 0.1419, 0.6542, 0.5], ["Pt", "4e", 0, 0, 0.2508], ["O", "4g", 0.1058, 0.8948, 0], ["O", "4h", 0.124, 0.91, 0.5], ["O", "8i", 0.1675, 0.1649, 0.2498]], "relaxed_in": "r²SCAN", "starting_structure": "a measured one from the Crystallography Open Database"}, "ground_state": {"method": "r²SCAN", "program": "dft", "energy_above_hull_meV_per_atom": 5, "magnetic_order": "none"}, "notes_on_the_results": {"notes": ["The crystal is so anisotropic that its polycrystal's moduli are only a rough guide.", "The remaining notes are on the crystal's structure and ground state.", "The ground state's band edges weren't searched for again with spin–orbit coupling, so its gap with that may be too wide.", "In our tests on compounds of Rh, Ir, Pd, Pt or Au with oxygen or a halogen, so narrow a gap in r²SCAN was typically 45 to 65% narrower than HSE06's, which may itself be too wide."]}, "run_times": {"this_property": ["r²SCAN relaxation in a fixed cell for the elastic constants, 7 runs (28 atoms, 120 k-points): from 15 s (1 step) to 1.8 min (5 steps) on 16 vCPUs, summing to 7.5 min.", "r²SCAN single point for the elastic constants (28 atoms, 120 k-points): 15 s on 16 vCPUs (AMD EPYC).", "Together these used 2.1 vCPU-hours."]}}